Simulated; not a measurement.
{"formula": "Ti6RuSb2", "space_group": "P-62m", "property": "magnetic ground state among collinear orders", "method": {"name": "r²SCAN", "program": "dft", "known_error": "On metals with no moment on V to Ni or in an f shell in our tests, it told rightly whether a magnet has a net moment or is an antiferromagnet in 4 of 7, gave moments to 7 of 18 that have no magnetic order, and made weak magnets' moments several times too large. Its competing phases and elements may have used any of our builds. Put on one zero, their energies agreed within 0.13 meV per atom in nine of ten, but about one magnetic run in fifty ended in another state."}, "notes": ["The moments are spins alone, and a site's is that within a sphere whose radius is about 0.4 of its atom's shortest bond.", "A label such as Ti2 counts that element's sites, in the structure's order.", "The values with spin–orbit coupling rest on a further run, with no atom moved and the spins started along c. All the others leave it out."], "caution": "Some of these results are doubtful; see the notes after them.", "values": {"magnetic_order": "antiferromagnetic", "kind_of_order_is_decided_in_this_method": false, "net_moment_μB_per_formula_unit": 0.0, "site_moments_μB": {"Ti2": [0.35, -0.35, 0.18, -0.18]}, "with_spin_orbit": {"sizes_of_spin_moments_μB": {"Ti": {"from": 0.0, "to": 0.35}}}, "without_it_on_the_same_k_points": {"sizes_of_spin_moments_μB": {"Ti": {"from": 0.0, "to": 0.36}}}, "list_of_orders": [{"order": "the ground state's order (spins opposed in 2/3 of the Ti2–Ti2 pairs at 3.20 Å)", "energy_meV_per_magnetic_atom": -0.9}, {"order": "no moments", "energy_meV_per_magnetic_atom": 0}]}, "structure": {"cell": {"a": 7.386, "c": 3.407}, "sites": [["Ti", "3f", 0.3959, 0, 0], ["Ti", "3g", 0.7515, 0, 0.5], ["Ru", "1a", 0, 0, 0], ["Sb", "2d", "1/3", "2/3", 0.5]], "relaxed_in": "r²SCAN", "starting_structure": "a calculated one from the Open Quantum Materials Database"}, "ground_state": {"method": "r²SCAN", "program": "dft", "energy_above_hull_meV_per_atom": 92}, "notes_on_the_results": {"notes": ["By their coarse meshes of k-points, the list's energies can be several meV off.", "The magnetic order is undecided, since the lowest states are too close to rank with confidence. The values are for one of them. Spins are opposed in 2/3 of the Ti2–Ti2 pairs at 3.18 Å and in all at 3.41 Å. DFT often gives a metal weak moments that the real one lacks, so this one's may not be real.", "This is the lowest state found from ten collinear starts. The list's distances and energies, per magnetic atom, are from rougher runs with fewer k-points, on the structure relaxed from parallel spins. With the two compared states relaxed and with the full k-points, this state lies 1.8 meV per magnetic atom below the state without moments. The atoms that count as magnetic here are half of the Ti."]}}